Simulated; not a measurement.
{"material": "amorphous SiO₂/largely crystalline HfO₂ with an oxide layer of 50% Ca and 50% Sr", "family": "dipole layers between amorphous silica and largely crystalline hafnia", "design": {"dopant": "Sr", "codopant": "Ca", "share": 50}, "added_cations_1e14_per_cm2": {"Ca": 3.63, "Sr": 3.63}, "method": "Learned potentials made this structure. NEP89 quenched the two films, and PET-MAD relaxed them, and then, with every mass set to 25 u, melted the middle of the stack at 5000 K, held it at 3200 K for 4.5 ps, cooled it to 1400 K in 9 ps and then to 100 K, and relaxed it. r²SCAN at 500 eV (PAW, Γ point, dipole correction) then relaxed it for up to 12 steps, towards 0.12 eV/Å. Atoms tagged 0 stayed where the potentials put them, and those tagged 2 moved as one body. The undoped stacks' and crystalline oxides' values were calculated beforehand in the DFT code, with the same PAW files. A threshold shift is the vacuum step of a blank, which is the same stack with a layer of HfO₂, less this stack's.", "check_against_measurements": "This method missed its check: for six elements, differences between mean shifts were 0.32 V off, where 0.25 was allowed and predicting no change gives 0.44. That supports a large change's direction, and not its size. The other quantities are unchecked. No measured shift was compared for Ca. Measured with Sr alone, in other stacks: the most negative of five caps of unknown dose (Kirsch et al., Applied Physics Letters, 2008), whose shifts were 0.25 to 0.6 V in size (Sivasubramani et al., VLSI Symposium 2007).", "limits": "There is no silicon channel, gate metal or fixed charge, and the layer was put at the interface by hand. The potentials have no explicit long-range electrostatics. PET-MAD's energies favour large dipoles more than r²SCAN's do, so it probably exaggerates differences between layers. The slab's free faces can set its gap. The melt's height is fixed by an assumed volume for each oxide, which the added thickness mostly repeats.", "note": "This is one small glass. Its step scatters from glass to glass by 0.6 to 1.2 V, depending on the layer, so only the mean of many is a prediction. A state's shares are as the DFT code divides it among the atoms, and another division would give other shares.", "zero_of_the_shifts": "The blank only adds HfO₂ to HfO₂, which should shift nothing, yet its vacuum step lies 0.26 ± 0.05 V from that of the stack with no layer, for an unknown cause. So the zero of these shifts is unsure by about that much, and those from the blank were mostly more negative than the measured ones.", "threshold_shift_of_all_cells_V": {"mean": -1.178, "standard_error": 0.075, "cells": 127, "mean_from_the_stack_with_no_layer": -0.917}, "r2SCAN": {"vacuum_step_hafnia_less_silica_eV": -0.349, "slab_gap_eV": 4.239, "highest_filled_state_shares": {"O": 0.95, "Si": 0.0, "Hf": 0.05, "Ca": 0.0, "Sr": 0.0}, "lowest_empty_state_shares": {"O": 0.6, "Si": 0.09, "Hf": 0.21, "Ca": 0.06, "Sr": 0.05}, "threshold_shift_V": -0.705, "largest_force_left_eV_per_angstrom": 0.038, "dopants": {"Ca": {"effective_coordination_number": 3.92, "oxygen_bond_angstrom": 2.278, "share_of_its_oxygens_on_Si": 0.69, "share_of_its_oxygens_on_Hf": 0.5}, "Sr": {"effective_coordination_number": 5.38, "oxygen_bond_angstrom": 2.537, "share_of_its_oxygens_on_Si": 0.53, "share_of_its_oxygens_on_Hf": 0.63}}, "Si_O_Si_bridges": 42, "oxygens_on_one_Si": 12, "O_O_bonds": 0}, "structure_from_the_learned_potentials": {"cell_angstrom": [10.5, 10.5, 29.0], "elements": "O Si O O O Si Si Si Si O O Si O O Si O O Si O O O Si O O O O O Si Si Si O O O O O Si O Si O Si O O O Si Si O O O Si Si O O Si O Si O O O O O O Si O O Si O O O O O O Si Hf O O Hf O Hf O Hf O O Hf O Hf O O O O O Hf Hf Hf O O Hf O O O Hf O Hf O Hf O O O O Hf Hf Hf Hf O Hf O O O Hf O O O O O Hf O Hf O O O O Hf O O O O Hf O O O O O Hf O O Ca Sr Sr O O Sr Ca O O O Ca O Sr O Ca O", "tags": "0001011010000111101011011110001101000101110000011001111010000110010101112222112111222211111122212211222211112211122221122121221111122111212222111111111111111111", "positions_angstrom": [[9.705, 2.914, 5.371], [5.353, 4.503, 6.782], [2.316, 9.972, 5.896], [6.319, 3.535, 10.624], [0.91, 6.389, 7.712], [8.675, 5.885, 12.292], [4.496, 2.246, 14.081], [0.956, 6.766, 6.113], [1.466, 8.589, 11.105], [6.154, 0.969, 7.978], [7.594, 1.298, 5.809], [10.492, 2.656, 8.522], [0.578, 3.699, 7.426], [7.954, 8.68, 10.046], [4.953, 2.707, 11.066], [1.932, 7.432, 10.1], [1.793, 10.032, 10.408], [9.18, 1.547, 6.148], [5.318, 9.965, 10.037], [6.654, 5.392, 6.403], [1.409, 3.373, 11.751], [1.862, 8.914, 14.063], [1.204, 1.643, 8.9], [10.375, 8.464, 11.296], [7.481, 4.986, 12.857], [5.242, 2.003, 12.538], [10.042, 4.972, 12.248], [7.882, 5.614, 7.408], [3.874, 9.891, 6.433], [2.011, 6.292, 8.898], [8.811, 7.232, 13.237], [6.234, 6.331, 9.962], [5.508, 2.968, 6.265], [2.627, 5.682, 12.478], [10.183, 0.298, 5.798], [0.75, 9.684, 6.362], [4.953, 0.424, 5.73], [7.7, 7.14, 9.69], [9.308, 1.839, 7.746], [2.486, 4.579, 11.355], [9.787, 0.12, 10.041], [3.942, 3.901, 11.303], [0.666, 5.363, 5.29], [6.073, 1.426, 6.412], [3.725, 6.947, 6.595], [9.153, 5.271, 6.564], [5.13, 4.514, 8.403], [2.092, 4.949, 9.78], [10.284, 3.509, 11.493], [10.303, 4.247, 6.105], [4.221, 5.457, 6.138], [10.004, 3.407, 9.884], [0.77, 0.133, 9.306], [8.365, 9.772, 12.318], [6.312, 4.702, 9.495], [3.804, 10.355, 7.997], [9.538, 2.377, 12.326], [2.442, 7.147, 5.659], [4.506, 8.368, 6.358], [0.769, 9.697, 7.995], [0.193, 8.203, 5.896], [7.744, 8.571, 13.307], [2.914, 2.253, 14.08], [7.91, 7.113, 8.059], [4.909, 0.551, 8.947], [2.374, 8.65, 12.469], [7.689, 4.542, 8.629], [4.42, 1.849, 9.822], [3.37, 6.848, 8.191], [1.597, 7.473, 14.79], [8.628, 6.294, 10.699], [9.105, 9.434, 10.927], [0.924, 6.555, 23.272], [0.915, 2.552, 21.704], [0.923, 5.078, 21.888], [4.421, 1.301, 23.284], [7.72, 0.202, 18.99], [3.108, 7.871, 16.404], [2.673, 5.404, 23.704], [1.024, 2.638, 19.399], [7.226, 6.316, 19.084], [7.693, 3.383, 18.021], [6.171, 3.964, 22.178], [6.173, 0.152, 23.71], [0.92, 1.297, 23.284], [7.919, 10.331, 21.89], [4.098, 9.186, 17.749], [2.594, 1.536, 18.824], [4.57, 6.595, 18.371], [2.729, 5.869, 16.488], [6.032, 3.139, 16.534], [4.408, 2.53, 19.41], [7.922, 6.553, 23.275], [4.418, 7.801, 21.697], [0.921, 10.333, 21.883], [9.453, 3.109, 16.635], [2.67, 2.594, 23.658], [7.917, 2.554, 21.698], [2.406, 6.735, 19.519], [0.936, 8.147, 19.434], [6.174, 7.844, 23.652], [7.921, 1.302, 23.282], [4.422, 10.329, 21.895], [2.671, 3.962, 22.182], [2.785, 3.815, 20.057], [2.588, 9.254, 20.099], [1.337, 8.446, 17.494], [6.061, 8.862, 20.03], [6.171, 9.216, 22.18], [9.67, 9.218, 22.168], [7.994, 8.552, 19.423], [2.854, 5.165, 18.342], [7.669, 8.232, 17.452], [4.422, 6.548, 23.279], [2.665, 7.846, 23.649], [9.664, 2.598, 23.66], [7.917, 7.804, 21.689], [8.854, 5.262, 18.82], [1.135, 4.075, 18.075], [9.672, 5.409, 23.702], [4.421, 5.077, 21.889], [6.223, 3.113, 20.097], [9.672, 7.849, 23.639], [4.195, 8.197, 19.54], [4.418, 2.55, 21.699], [2.67, 9.215, 22.174], [5.115, 1.311, 15.275], [9.37, 5.111, 16.908], [9.551, 3.751, 20.063], [4.411, 3.899, 17.905], [6.233, 6.711, 17.27], [9.673, 0.154, 23.7], [6.172, 5.402, 23.703], [9.782, 9.289, 20.063], [5.2, 3.642, 14.585], [7.963, 2.079, 19.534], [2.667, 0.152, 23.703], [5.075, 7.526, 15.821], [7.921, 5.081, 21.887], [0.924, 7.803, 21.686], [6.168, 2.595, 23.653], [9.67, 3.966, 22.183], [7.775, 2.45, 15.629], [0.587, 9.862, 14.122], [7.567, 2.784, 13.325], [6.523, 10.185, 16.561], [9.826, 8.043, 15.845], [3.057, 9.471, 15.048], [5.37, 1.593, 17.861], [1.59, 4.903, 14.539], [3.321, 0.649, 16.799], [6.328, 8.018, 12.749], [9.793, 6.956, 19.125], [7.835, 9.082, 14.806], [0.822, 1.531, 13.584], [0.207, 2.948, 15.185], [5.492, 5.957, 13.96], [6.505, 5.114, 16.245], [4.795, 8.326, 11.16], [9.935, 1.927, 18.286]]}, "structure_after_r2SCAN": {"cell_angstrom": [10.5, 10.5, 29.0], "elements": "O Si O O O Si Si Si Si O O Si O O Si O O Si O O O Si O O O O O Si Si Si O O O O O Si O Si O Si O O O Si Si O O O Si Si O O Si O Si O O O O O O Si O O Si O O O O O O Si Hf O O Hf O Hf O Hf O O Hf O Hf O O O O O Hf Hf Hf O O Hf O O O Hf O Hf O Hf O O O O Hf Hf Hf Hf O Hf O O O Hf O O O O O Hf O Hf O O O O Hf O O O O Hf O O O O O Hf O O Ca Sr Sr O O Sr Ca O O O Ca O Sr O Ca O", "tags": "0001011010000111101011011110001101000101110000011001111010000110010101112222112111222211111122212211222211112211122221122121221111122111212222111111111111111111", "positions_angstrom": [[9.705, 2.914, 5.371], [5.353, 4.503, 6.782], [2.316, 9.972, 5.896], [6.304, 3.481, 10.571], [0.91, 6.389, 7.712], [8.643, 5.892, 12.224], [4.484, 2.094, 13.897], [0.956, 6.766, 6.113], [1.406, 8.59, 11.041], [6.154, 0.969, 7.978], [7.594, 1.298, 5.809], [10.492, 2.656, 8.522], [0.578, 3.699, 7.426], [7.912, 8.707, 9.971], [4.93, 2.652, 10.982], [1.871, 7.434, 10.053], [1.764, 10.049, 10.395], [9.18, 1.547, 6.148], [5.324, 10.013, 10.064], [6.654, 5.392, 6.403], [1.395, 3.408, 11.713], [1.813, 8.859, 13.924], [1.204, 1.643, 8.9], [10.319, 8.488, 11.219], [7.447, 4.961, 12.705], [5.24, 1.831, 12.369], [10.03, 4.998, 12.214], [7.882, 5.614, 7.408], [3.874, 9.891, 6.433], [2.011, 6.292, 8.898], [8.762, 7.243, 13.152], [6.232, 6.311, 9.959], [5.508, 2.968, 6.265], [2.69, 5.68, 12.45], [10.183, 0.298, 5.798], [0.75, 9.684, 6.362], [4.953, 0.424, 5.73], [7.672, 7.154, 9.676], [9.308, 1.839, 7.746], [2.518, 4.57, 11.338], [9.756, 0.153, 9.99], [3.96, 3.861, 11.319], [0.666, 5.363, 5.29], [6.073, 1.426, 6.412], [3.725, 6.947, 6.595], [9.153, 5.271, 6.564], [5.13, 4.514, 8.403], [2.143, 4.95, 9.766], [10.273, 3.549, 11.442], [10.303, 4.247, 6.105], [4.221, 5.457, 6.138], [10.014, 3.477, 9.832], [0.747, 0.144, 9.29], [8.297, 9.798, 12.225], [6.314, 4.693, 9.49], [3.804, 10.355, 7.997], [9.52, 2.376, 12.188], [2.442, 7.147, 5.659], [4.506, 8.368, 6.358], [0.769, 9.697, 7.995], [0.193, 8.203, 5.896], [7.683, 8.573, 13.194], [2.911, 2.081, 13.84], [7.91, 7.113, 8.059], [4.909, 0.551, 8.947], [2.36, 8.6, 12.358], [7.689, 4.542, 8.629], [4.343, 1.876, 9.713], [3.37, 6.848, 8.191], [1.507, 7.422, 14.611], [8.649, 6.323, 10.639], [9.051, 9.463, 10.852], [0.949, 6.416, 22.948], [0.94, 2.414, 21.38], [0.948, 4.939, 21.564], [4.447, 1.162, 22.96], [7.747, 0.081, 18.698], [3.111, 7.756, 16.159], [2.698, 5.265, 23.38], [1.036, 2.519, 19.09], [7.283, 6.189, 18.748], [7.72, 3.262, 17.725], [6.196, 3.825, 21.854], [6.198, 0.013, 23.386], [0.945, 1.158, 22.96], [7.944, 10.192, 21.566], [4.16, 9.036, 17.466], [2.608, 1.408, 18.557], [4.614, 6.428, 18.074], [2.725, 5.762, 16.199], [6.034, 3.017, 16.3], [4.421, 2.404, 19.141], [7.947, 6.414, 22.95], [4.443, 7.662, 21.372], [0.947, 10.194, 21.558], [9.438, 2.907, 16.337], [2.695, 2.455, 23.334], [7.942, 2.415, 21.374], [2.426, 6.614, 19.166], [0.962, 8.04, 19.129], [6.199, 7.705, 23.328], [7.946, 1.163, 22.958], [4.448, 10.19, 21.571], [2.697, 3.823, 21.858], [2.799, 3.702, 19.742], [2.632, 9.112, 19.783], [1.376, 8.446, 17.219], [6.089, 8.72, 19.71], [6.196, 9.077, 21.856], [9.696, 9.079, 21.844], [8.012, 8.376, 19.127], [2.882, 5.022, 18.031], [7.68, 8.111, 17.159], [4.447, 6.41, 22.955], [2.69, 7.708, 23.325], [9.689, 2.459, 23.336], [7.942, 7.665, 21.365], [8.899, 5.125, 18.446], [1.184, 3.915, 17.728], [9.698, 5.27, 23.378], [4.446, 4.938, 21.565], [6.24, 3.04, 19.784], [9.697, 7.71, 23.315], [4.226, 8.028, 19.246], [4.443, 2.411, 21.375], [2.695, 9.076, 21.85], [5.08, 1.183, 15.105], [9.424, 4.918, 16.536], [9.591, 3.643, 19.728], [4.416, 3.742, 17.583], [6.244, 6.601, 16.944], [9.698, 0.015, 23.376], [6.197, 5.263, 23.378], [9.798, 9.135, 19.745], [5.224, 3.486, 14.344], [7.97, 1.953, 19.244], [2.692, 0.013, 23.379], [5.041, 7.37, 15.511], [7.946, 4.942, 21.563], [0.949, 7.664, 21.362], [6.194, 2.456, 23.329], [9.695, 3.827, 21.859], [7.757, 2.28, 15.356], [0.544, 9.81, 13.956], [7.513, 2.712, 13.12], [6.512, 10.109, 16.417], [9.8, 8.118, 15.674], [3.047, 9.384, 14.849], [5.416, 1.463, 17.664], [1.349, 4.895, 14.426], [3.303, 0.504, 16.584], [6.293, 7.99, 12.618], [9.857, 6.821, 18.704], [7.798, 9.13, 14.662], [0.835, 1.435, 13.33], [0.208, 2.78, 14.917], [5.322, 5.802, 13.674], [6.513, 4.983, 15.973], [4.679, 8.407, 11.194], [9.95, 1.764, 18.001]]}, "run_times": ["melt and quench of 2 cells with the learned potential PET-MAD, 64 runs (160 atoms): 1,929 to 5,325 s each on 4 vCPUs (AMD EPYC, Intel Xeon).", "r²SCAN relaxation, 127 runs (160 atoms): 106 to 887 s each on 16 vCPUs (AMD EPYC, Intel Xeon).", "HSE06 single point, 4 runs (160 atoms): 398 to 723 s each on 16 vCPUs (AMD EPYC, Intel Xeon)."]}